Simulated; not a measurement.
{"formula": "PtSnSe", "space_group": "Pca2_1", "property": "quasiparticle band gap", "method": {"name": "G₀W₀ from r²SCAN with the DFT code's correction for the incomplete basis, without phonons or spin–orbit coupling, but for the values that name the coupling", "program": "The DFT code, with the basis correction from", "known_error": "In our tests on 13 compounds of Ru, Pd, Os, Ir or Pt, G₀W₀ from r²SCAN with the basis correction and the self-energy's diagonal alone missed 8 measured band gaps by 0.1 eV on average (by 13% in the median) and by 0.3 at worst, and was too wide in 5 and too narrow in 3. It lay from 0.12 eV below to 0.54 eV above the 5 measured optical gaps, which excitons can lower, and differed from them by 10% in the median. Spin–orbit coupling was included in those tests."}, "notes": ["For the gap with spin–orbit coupling, each band edge is moved as the coupling moves it in r²SCAN.", "Coordinates of k are in the reciprocal axes of the conventional cell."], "structure": {"cell": {"a": 6.319, "b": 6.335, "c": 6.297}, "sites": [["Pt", "4a", 0.0009, 0.2457, 0], ["Sn", "4a", 0.1207, 0.6276, 0.1201], ["Se", "4a", 0.1223, 0.1286, 0.3783]], "relaxed_in": "r²SCAN", "starting_structure": "a calculated one from the Materials Cloud three-dimensional crystals database, as copied in the data set Massive Atomic Diversity"}, "values": {"band_gap_eV": 0.57, "gap_type": "indirect", "valence_top_at": "near k = (0.33, 0.33, 0)", "conduction_bottom_at": "near k = (0.4, 0.5, 0.38)", "least_direct_gap_eV": 0.82, "least_direct_gap_at": "near k = (0, 0.17, 0)", "numerical_error_eV": 0.25, "quasiparticle_weight_at_valence_top": 0.78, "quasiparticle_weight_at_conduction_bottom": 0.78, "gap_between_the_same_states_in_r²SCAN_eV": 0.44, "gap_between_the_same_states_with_bare_exchange_eV": 4.2, "band_gap_with_spin_orbit_eV": 0.58, "least_direct_gap_with_spin_orbit_eV": 0.84}, "ground_state": {"method": "r²SCAN", "program": "dft", "energy_above_hull_meV_per_atom": 0, "band_gap_eV": 0.44, "band_gap_with_spin_orbit_eV": 0.45, "magnetic_order": "none"}, "notes_on_the_results": {"notes": ["On 54 k-points, with the screening and the empty bands cut off at 100 eV, G₀W₀'s gap is an unconverged 0.83 eV between the final edge states. Extrapolating the mesh, from 16 and 54 points, changes that by −0.01 eV. The DFT code's own correction for the incomplete basis, taken from two further runs on that finer mesh, one without it and one with it and with the program's own choice of bands and screening cutoff, changes it by −0.25 eV. An edge lies between the mesh's points, where the correction is interpolated. The numerical error is about ±0.25 eV, mostly from the basis. The basis's share of that error isn't measured for this crystal, but is taken as 40% of the correction, and at least 0.25 eV.", "The compact d levels of Pt converge very slowly with the basis in GW, so where they form a band edge, the gap rests on the DFT code's correction for that basis, and may be off by a few tenths of an eV. Its accuracy isn't established for Pt, where the error may be larger.", "Spin–orbit coupling changes r²SCAN's gap by under 0.02 eV.", "As is usual, this G₀W₀ takes only the self-energy's diagonal, and linearises the quasiparticle equation. The weights Z are from the runs without the basis correction.", "The DFT code gives the quasiparticle levels and their correction for the basis, and our own scripts extrapolate them in k-points and interpolate them onto a denser mesh of k-points."]}, "run_times": {"this_property": ["G₀W₀@r²SCAN quasiparticle energies with their ground state (12 atoms, 16 k-points, 668 bands, 100 eV screening cutoff): 65 s on 4 vCPUs (AMD EPYC).", "G₀W₀@r²SCAN quasiparticle energies with their ground state (12 atoms, 54 k-points, 668 bands, 100 eV screening cutoff): 65 s on 16 vCPUs (AMD EPYC).", "r²SCAN single point with band energies, 2 runs (12 atoms, 96 k-points): 21 s (bands at 3 k-points) and 25 s (bands at 14 k-points) on 4 vCPUs (AMD EPYC).", "G₀W₀@r²SCAN quasiparticle energies without the basis correction, with their ground state (12 atoms, 54 k-points, 668 bands, 100 eV screening cutoff): 14 min on 4 vCPUs (Intel Xeon).", "G₀W₀@r²SCAN quasiparticle energies with the basis correction, with their ground state (12 atoms, 54 k-points, 446 bands, 100 eV screening cutoff): 11 min on 4 vCPUs (Intel Xeon).", "r²SCAN+SOC single point with band energies (12 atoms, 54 k-points, with a search for the band edges over many further k-points): 29 s on 16 vCPUs (AMD EPYC).", "Together these used 2.2 vCPU-hours."]}}